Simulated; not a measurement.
{"formula": "Rb3BP2", "space_group": "C2/c", "property": "orbital make-up of the electronic states", "method": {"name": "r²SCAN+rVV10, with Löwdin's projections of the states", "program": "our DFT code", "known_error": "In our tests on 61 crystals, our DFT code and VASP agreed within 0.05 eV on a centre and 1 point on a share nine times in ten, but another choice of orbitals often changes a share by 10 to 60% of itself, and typically moves a centre by 0.1 eV, or by 0.3 for an early metal's d and 0.7 for a metal's p."}, "notes": ["Our DFT code projects the states on free atoms' orbitals, made orthogonal by Löwdin's method, and our own script averages over energy, so counts and shares are approximate.", "A shell's centre is the mean energy of the middle 80% of its filled states, over all its element's atoms, and its marks are the means around their 10% and 90% points. Its count includes its share of the bonds, so a formally empty shell has one too.", "Energies are from the valence-band top, and states are counted down to −17 eV. A shell may have gaps between its marks, so its centre is a mean and needn't be a level. Weight in a distant band can pull a mark far out, and the centre too.", "The shares of the highest filled and the lowest empty state are means over any states that are degenerate with them. Those within 0.3 eV can differ, since a flatter band nearby can outweigh that state.", "These states are calculated without spin–orbit coupling, which would split Rb 4p.", "The remaining notes are on the crystal's structure and ground state.", "The gap in r²SCAN+rVV10 is typically 20 to 30% too narrow, by our tests."], "caution": "Some of these results are doubtful; see the notes after them.", "structure": {"cell": {"a": 9.472, "b": 9.154, "c": 9.412, "beta": 110.79}, "sites": [["Rb", "4e", 0, 0.1545, 0.25], ["Rb", "8f", 0.2069, 0.4493, 0.9836], ["B", "4e", 0, 0.7829, 0.25], ["P", "8f", 0.1221, 0.22, 0.6447]], "relaxed_in": "r²SCAN+rVV10", "starting_structure": "a measured one from the Crystallography Open Database"}, "values": {"filled_shells": {"Rb 4p": {"electrons_per_atom": 6.0, "centre_eV": -11.59, "lower_mark_eV": -12.0, "upper_mark_eV": -11.2}, "B 2p": {"electrons_per_atom": 2.6, "centre_eV": null, "lower_mark_eV": null, "upper_mark_eV": -1.8}, "P 3p": {"electrons_per_atom": 4.2, "centre_eV": -1.46, "lower_mark_eV": -3.9, "upper_mark_eV": -0.2}}, "shares_within_0.3_eV_of_the_valence_band_top_percent": {"P 3p": 93, "B 2p": 1, "the rest": 7}, "shares_within_0.3_eV_of_the_conduction_band_bottom_percent": {"B 2p": 24, "P 3p": 8, "the rest": 67}, "shares_of_the_highest_filled_state_percent": {"P 3p": 96, "the rest": 3}, "shares_of_the_lowest_empty_state_percent": {"P 3p": 2, "the rest": 98}}, "ground_state": {"method": "r²SCAN+rVV10", "program": "our DFT code", "energy_above_hull_meV_per_atom": 0, "magnetic_order": "none"}, "notes_on_the_results": {"notes": ["Part of B 2p lies far down, among the s bands, which pull its lower mark down to −9.4 eV, and can pull its centre too, which comes out at −3.73 eV, so neither is given as a value.", "The highest energy at which Rb 4p holds most of the states is −11.20 eV, and the next band begins 0.55 eV above that.", "The rest of the states lies in shells that aren't named, such as most elements' outer s, or in no orbital, as between the atoms. At the conduction-band bottom it is so large that the named shells are a poor description. Most metals' empty p shells aren't projected on, so their neighbours' counts and shares take in part of that weight."]}, "run_times": {"this_property": ["Our DFT code, r²SCAN+rVV10 single point with density of states (12 atoms, 48 k-points, 567-point k-mesh for the density of states): 29 s on 16 vCPUs (AMD EPYC)."]}}